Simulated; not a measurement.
{"formula": "Sc6CoCu", "space_group": "I4/mmm", "property": "magnetic moments under pressure", "method": {"name": "r²SCAN, from cells of slightly less and more volume with the shape and atoms relaxed, at 0 K", "program": "dft", "known_error": "In our tests of r²SCAN on three strongly magnetic metals, the net moment's fall with pressure was within 12% of the measured one in two of them, but three times too small in YFe₂, and in 29 crystals whose d ln m/d ln V was 1 or more, another meta-GGA found no magnetic order in half, and typically differed by a factor of two in the rest."}, "notes": ["The remaining notes are on the crystal's structure and ground state.", "r²SCAN puts the magnetic metals Cr, Fe and Co too low in energy beside many of their compounds, so one that has been made can seem unstable, most of all where that element is among its competing phases.", "r²SCAN can give a metal moments that are too large, or that the real one lacks, and can choose the wrong order."], "caution": "The crystal's structure or ground state is in some doubt; see the notes after the results.", "structure": {"cell": {"a": 4.56, "c": 16.11}, "sites": [["Sc", "4e", 0, 0, 0.2482], ["Sc", "8g", 0, 0.5, 0.0967], ["Co", "2a", 0, 0, 0], ["Cu", "2b", 0, 0, 0.5]], "relaxed_in": "r²SCAN", "starting_structure": "a calculated one from the Alexandria database"}, "values": {"log_moment_slope_with_log_volume": 0.58, "hydrostatic_bulk_modulus_GPa": 67.6}, "ground_state": {"method": "r²SCAN", "program": "dft", "energy_above_hull_meV_per_atom": 59, "magnetic_order": "antiferromagnetic"}, "notes_on_the_results": {"notes": ["With 2% less and more volume (steps of 0.02 in ln V), and the shape and atoms relaxed, in the same magnetic order, the pressure changes by +1.40 and −1.30 GPa, which is a bulk modulus of 67.6 GPa. Each 1% of volume changes a by 0.31% and c by 0.37%.", "The integral of the spin density's size, which is 0.62 μB per atom, changes by −1.23% when squeezed and by +1.09% when stretched, so d ln m/d ln V is 0.58.", "The remaining notes are on the crystal's structure and ground state.", "In its magnetic order, a distortion strains the crystal by up to 0.2% and shifts atoms by up to 0.03 Å, which is averaged out in the structure that is given."]}, "run_times": {"this_property": ["r²SCAN relaxation in a fixed cell, 6 runs (32 atoms, 144 k-points, spin-polarised): from 3.4 min (1 step) to 8.4 min (4 steps) on 16 vCPUs (Intel Xeon), summing to 33 min."]}}